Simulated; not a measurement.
{"formula": "C11H8AgN3O3S", "space_group": "P-1", "property": "electric field gradients and quadrupole couplings", "method": {"name": "r²SCAN+rVV10", "program": "dft", "known_error": "In our tests on 74 crystals, 83 quadrupole couplings of various elements lay typically 10% from the measured ones, and within 25% four times in five, though small ones can be far off."}, "notes": ["The gradients are for atoms at rest. Vzz is the tensor's principal value of largest size. A coupling is the size of eQVzz/h, for the isotope's tabulated quadrupole moment Q (Stone, IAEA, INDC(NDS)-0833, 2021). A site's number counts its element's sites in the structure's order.", "Our tests had no ²H, and no ¹⁴N in a molecule. Where water or a CH₃, NH₃ or NH₄ group turns, a measured coupling is an average, and can be far smaller.", "The remaining notes are on the crystal's structure and ground state.", "r²SCAN+rVV10 puts Cu's and Ag's filled d levels too high, so such a compound's gap is typically 0.6 to 1.1 eV too narrow, and can close."], "values": {"sites": {"Ag": {"Vzz_1e21_V_per_m2": 20.1, "asymmetry": 0.17}, "C1": {"Vzz_1e21_V_per_m2": 3.47, "asymmetry": 0.71}, "C2": {"Vzz_1e21_V_per_m2": -2.28, "asymmetry": 0.44}, "C3": {"Vzz_1e21_V_per_m2": 2.93, "asymmetry": 0.2}, "C4": {"Vzz_1e21_V_per_m2": 3.31, "asymmetry": 0.4}, "C5": {"Vzz_1e21_V_per_m2": 2.5, "asymmetry": 0.32}, "C6": {"Vzz_1e21_V_per_m2": 3.72, "asymmetry": 0.75}, "C7": {"Vzz_1e21_V_per_m2": 3.43, "asymmetry": 0.12}, "C8": {"Vzz_1e21_V_per_m2": 3.9, "asymmetry": 0.12}, "C9": {"Vzz_1e21_V_per_m2": 4.04, "asymmetry": 0.08}, "C10": {"Vzz_1e21_V_per_m2": 3.42, "asymmetry": 0.12}, "C11": {"Vzz_1e21_V_per_m2": 3.36, "asymmetry": 0.02}, "O1": {"Vzz_1e21_V_per_m2": 12.1, "asymmetry": 0.18, "isotope": "17O", "quadrupole_coupling_size_MHz": 7.52, "highest_NQR_line_MHz": 2.24}, "O2": {"Vzz_1e21_V_per_m2": 12.2, "asymmetry": 0.14, "isotope": "17O", "quadrupole_coupling_size_MHz": 7.56, "highest_NQR_line_MHz": 2.26}, "O3": {"Vzz_1e21_V_per_m2": -14.7, "asymmetry": 0.19, "isotope": "17O", "quadrupole_coupling_size_MHz": 9.1, "highest_NQR_line_MHz": 2.71}, "N1": {"Vzz_1e21_V_per_m2": -8.79, "asymmetry": 0.21, "Vzz_axis": "at 46° to its shortest bond (to C)", "isotope": "14N", "quadrupole_coupling_size_MHz": 4.35, "highest_NQR_line_MHz": 3.48}, "N2": {"Vzz_1e21_V_per_m2": 6.25, "asymmetry": 0.53, "Vzz_axis": "at 44° to its shortest bond (to C)", "isotope": "14N", "quadrupole_coupling_size_MHz": 3.09, "highest_NQR_line_MHz": 2.72}, "N3": {"Vzz_1e21_V_per_m2": -8.75, "asymmetry": 0.2, "Vzz_axis": "at 46° to its shortest bond (to C)", "isotope": "14N", "quadrupole_coupling_size_MHz": 4.32, "highest_NQR_line_MHz": 3.46}, "H1": {"Vzz_1e21_V_per_m2": 2.87, "asymmetry": 0.04, "isotope": "2H", "quadrupole_coupling_size_MHz": 0.198, "highest_NQR_line_MHz": 0.151}, "H2": {"Vzz_1e21_V_per_m2": 2.68, "asymmetry": 0.08, "isotope": "2H", "quadrupole_coupling_size_MHz": 0.185, "highest_NQR_line_MHz": 0.142}, "H3": {"Vzz_1e21_V_per_m2": 2.85, "asymmetry": 0.05, "isotope": "2H", "quadrupole_coupling_size_MHz": 0.197, "highest_NQR_line_MHz": 0.15}, "H4": {"Vzz_1e21_V_per_m2": 2.53, "asymmetry": 0.09, "isotope": "2H", "quadrupole_coupling_size_MHz": 0.175, "highest_NQR_line_MHz": 0.135}, "H5": {"Vzz_1e21_V_per_m2": 2.82, "asymmetry": 0.05, "isotope": "2H", "quadrupole_coupling_size_MHz": 0.195, "highest_NQR_line_MHz": 0.148}, "H6": {"Vzz_1e21_V_per_m2": 2.83, "asymmetry": 0.04, "isotope": "2H", "quadrupole_coupling_size_MHz": 0.196, "highest_NQR_line_MHz": 0.149}, "H7": {"Vzz_1e21_V_per_m2": 2.83, "asymmetry": 0.06, "isotope": "2H", "quadrupole_coupling_size_MHz": 0.196, "highest_NQR_line_MHz": 0.15}, "H8": {"Vzz_1e21_V_per_m2": 2.91, "asymmetry": 0.06, "isotope": "2H", "quadrupole_coupling_size_MHz": 0.201, "highest_NQR_line_MHz": 0.154}, "S": {"Vzz_1e21_V_per_m2": 1.91, "asymmetry": 0.46, "isotope": "33S", "quadrupole_coupling_size_MHz": 3.2, "highest_NQR_line_MHz": 1.66}}}, "structure": {"cell": {"a": 7.231, "b": 7.72, "c": 11.355, "alpha": 70.33, "beta": 82.07, "gamma": 71.03}, "sites": [["Ag", "2i", 0.064, 0.3128, 0.4264], ["C", "2i", 0.2158, 0.3586, 0.7769], ["C", "2i", 0.1884, 0.8808, 0.1964], ["C", "2i", 0.2003, 0.8028, 0.1013], ["C", "2i", 0.241, 0.8887, 0.3975], ["C", "2i", 0.261, 0.7693, 0.314], ["C", "2i", 0.2977, 0.0803, 0.6716], ["C", "2i", 0.2884, 0.6047, 0.1276], ["C", "2i", 0.3267, 0.1747, 0.8445], ["C", "2i", 0.3675, 0.0312, 0.7906], ["C", "2i", 0.349, 0.5724, 0.3403], ["C", "2i", 0.3621, 0.4912, 0.2456], ["O", "2i", 0.1049, 0.793, 0.8225], ["O", "2i", 0.2213, 0.2335, 0.1069], ["O", "2i", 0.2959, 0.8196, 0.5061], ["N", "2i", 0.1493, 0.3976, 0.6646], ["N", "2i", 0.1582, 0.0802, 0.3385], ["N", "2i", 0.1913, 0.2576, 0.6116], ["H", "2i", 0.1464, 0.8892, 0.0088], ["H", "2i", 0.1777, 0.4796, 0.813], ["H", "2i", 0.2971, 0.5388, 0.0558], ["H", "2i", 0.3217, 0.9761, 0.6221], ["H", "2i", 0.3738, 0.1506, 0.9365], ["H", "2i", 0.4111, 0.4841, 0.4306], ["H", "2i", 0.4514, 0.8848, 0.8374], ["H", "2i", 0.4327, 0.3381, 0.2638], ["S", "2i", 0.1037, 0.1241, 0.1951]], "relaxed_in": "r²SCAN+rVV10", "starting_structure": "a measured one from the Crystallography Open Database"}, "ground_state": {"method": "r²SCAN+rVV10", "program": "dft", "energy_above_hull_meV_per_atom": 323, "magnetic_order": "none"}, "notes_on_the_results": {"notes": ["By Löwdin's projections, N1's p orbital along the axis of Vzz holds 1.55 electrons, and the two across it 1.12 each on average; N2's p orbital along the axis of Vzz holds 1.16 electrons, and the two across it 1.53 each on average; N3's p orbital along the axis of Vzz holds 1.55 electrons, and the two across it 1.12 each on average. These counts move charge from anions to cations, so they compare only between sites with like neighbours, and to about 0.03 electron. In our tests such counts followed large changes of a gradient, but not always those of about 10%."]}, "run_times": {"this_property": ["r²SCAN+rVV10 single point with electric field gradients (54 atoms, 75 k-points): 32 s on 16 vCPUs (Intel Xeon).", "r²SCAN+rVV10 single point (54 atoms, 75 k-points): 28 s on 16 vCPUs (AMD EPYC).", "Together these used 16 vCPU-minutes."]}}